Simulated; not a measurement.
{"step": "SiHCl3* → SiCl3* + H*", "face": "Ti₅Si₃(0001)", "about": "Part of a network of reactions for the thermal atomic layer deposition of Ti5Si3 on itself. The slab was cut from the crystal at rev-vdW-DF2's lattice (a = 7.444, c = 5.105 Å), and is 7.7 Å thick, with its lowest 53% of atoms held and Si and Ti outermost. In rev-vdW-DF2 it had the lowest surface energy of 13 endings of 3 low-index faces that aren't polar, each in its smallest cell, at chemical potentials midway between those of the film's equilibria with its two neighbouring solids. It's a magnet in rev-vdW-DF2, with up to 0.3 μB on an atom, and the learned potentials that proposed its structures take no spin. In rev-vdW-DF2's tests of this slab with Cl, CO and an adatom, a finer k-mesh than the energies' moved an energy of adsorption by up to 0.005 eV (0.2%), and more held layers by 0.08 eV (3.8%), where the percentages are of those energies' mean size. The moments lie in the slab's held underside, and the calculated crystal has none. They vary by a few μB a cell with the method and the k-mesh, at little cost in energy. r²SCAN+rVV10 would make the clean slab a stronger magnet, and 10 meV an atom lower than without spin, but that state isn't used.", "method": "Plane-wave PAW DFT in our DFT code. rev-vdW-DF2 made the structures and vibrations, from starts that learned potentials proposed, and r²SCAN+rVV10, optB88-vdW and RPBE are single points on those structures. optB88-vdW is close kin to rev-vdW-DF2, so their agreement shows little, and RPBE has no dispersion, so it binds large fragments too weakly. A star marks what is adsorbed. Each fragment is alone in its cell on a clean face, where a film that grows is crowded and rough. Energies are electronic, with no zero-point energy unless they say so. The slab is Ti54Si36, with its lowest 48 atoms held, in a cell of 1.44 nm² by 25 Å, with a dipole correction. Its k-mesh is 2×2 shifted for structures and 3×3 shifted for energies, which are extrapolated from a Gaussian smearing of 0.2 eV. Each energy had a search for lower electronic states. rev-vdW-DF2's also tested for a magnet, and the other methods have spin only where it found one. Wavenumbers are with the slab held still, so by the reduced mass the stretch of a bond to one of its atoms is too low, by up to about half where that atom is much the lighter. Reactants and products are each at their lowest found, and apart, from runs that aren't among those timed here. For a metal complex that any cycle doses, a whole silane, H2, O2, O3 and N2O, that is only among the forms in which it lands from the gas. Free molecules and solids were relaxed in rev-vdW-DF2 too, in cells and meshes of their own, and each method has one cutoff for them and the slab. Atoms count as bonded within 1.22 times the sum of their covalent radii plus 0.1 Å, and hollows of different stacking aren't told apart.", "search": "The learned potential PET-MAD began 18 scans and 40 guesses with the bonds half made, and refined the lowest, which it also tried at 24 other places. Another learned potential climbed from 32 copies of the lowest tops. DFT tried 1 of the lowest paths, and a lower one may exist. Moves between sites and conformers are taken to be faster than the step. One calculator jumped between all these structures, which is the likely cause of any warning on its trajectory's energy.", "known_errors": ["Against 15 barriers of small molecules on Ru, Rh, Ir and NiAl, derived from measurements (three are those of functionals that match molecular beams, one of them RPBE), the mean absolute error was 0.41 eV (46% of the mean size) in rev-vdW-DF2, 0.50 (55%) in r²SCAN+rVV10, 0.35 (39%) in optB88-vdW and 0.16 (18%) in RPBE. On average rev-vdW-DF2 put the 7 from the gas 0.56 eV (77%) too low, the 5 splittings on the surface 0.29 eV (31%) too low and the 3 recombinations 0.28 eV (22%) too high. In rev-vdW-DF2, 29 differences between them of over 0.2 eV (0.87 on average) were 58% off, and 86% had the right sign. So rev-vdW-DF2 missed our pass mark (0.2 eV and 25%, with differences under 50% off and 85% right in sign). RPBE met it. Trends between faces are barely tested. No measured case had a halogen, a precursor or a large ligand, or was on Mo or a silicide.", "A random 162 steps were searched again on PET-MAD alone, about three times as hard and from another seed. In rev-vdW-DF2 its top was over 0.1 eV lower (about 14% of a typical barrier) in 24, and that much higher in 11. Only 10 of the lower ones were converged saddles that lead to the products, and those were at most 0.5 eV lower.", "As a test of the program alone, VASP made r²SCAN+rVV10 single points on the same structures for 1099 steps of smaller fragments without spin. Its barriers differed from our DFT code's by a mean 0.004 eV (0.6% of their mean size), and by at most 0.03."], "outcome": "The top is a saddle that was converged on DFT's forces, with a negative curvature along its mode. DFT relaxations from its two sides gave the structures before and after it. Those could stop at 0.05 eV/Å, so either may be a shelf and no true minimum.", "top_above_the_reactants_eV": {"rev-vdW-DF2": 0.3, "r²SCAN+rVV10": 0.3, "optB88-vdW": 0.33, "RPBE": 0.35, "range": "0.05 eV, 16% of their mean size (0.03 eV without RPBE)"}, "top_above_the_free_molecule_eV": {"rev-vdW-DF2": -2.32, "r²SCAN+rVV10": -2.38, "optB88-vdW": -2.24, "RPBE": -1.06, "range": "1.32 eV, 66% of their mean size (0.14 eV without RPBE)", "signs": "agree"}, "reaction_energy_eV": {"rev-vdW-DF2": -1.44, "r²SCAN+rVV10": -1.54, "optB88-vdW": -1.39, "RPBE": -1.26, "range": "0.28 eV, 20% of their mean size (0.15 eV without RPBE)", "signs": "agree"}, "rates": {"about": "By transition-state theory, at kT/h over the highest in free energy of the top and the two sides, with no tunnelling, diffusion or count of equivalent paths. Where two fragments meet, a constant is per site, and is to be multiplied by both coverages. The adsorbate's atoms vibrate harmonically on a rigid slab, with imaginary modes and those under 50 cm⁻¹ raised to that, which understates the entropy of what is loosely bound.", "°C": [200, 300, 400], "forward": {"rev-vdW-DF2_zero_point_change_to_the_top_eV": -0.05, "rev-vdW-DF2_prefactor_over_the_top_at_300_°C_per_s": "2.7e+12", "log10_rate_constant_per_s": {"rev-vdW-DF2": [9.7, 10.2, 10.6], "r²SCAN+rVV10": [9.7, 10.2, 10.6], "optB88-vdW": [9.4, 10.0, 10.4], "RPBE": [9.2, 9.8, 10.2], "range": [0.5, 0.4, 0.4], "range_without_RPBE": [0.3, 0.2, 0.2]}}, "backward": {"rev-vdW-DF2_zero_point_change_to_the_top_eV": -0.04, "rev-vdW-DF2_prefactor_over_the_top_at_300_°C_per_s": "7.0e+12", "log10_rate_constant_per_s": {"rev-vdW-DF2": [-5.3, -2.1, 0.2], "r²SCAN+rVV10": [-6.4, -3.0, -0.6], "optB88-vdW": [-5.2, -2.0, 0.3], "RPBE": [-3.9, -0.9, 1.2], "range": [2.5, 2.1, 1.8], "range_without_RPBE": [1.2, 1.0, 0.9]}}, "from_the_gas": {"about": "Of an ideal gas that is trapped at every collision, and then either leaves or takes this step, on 15 sites a nm².", "collisions_per_site_and_s_at_10_Pa": [6900.0, 6300.0, 5800.0], "log10_chance_per_collision": {"rev-vdW-DF2": [0.0, 0.0, 0.0], "r²SCAN+rVV10": [0.0, 0.0, 0.0], "optB88-vdW": [0.0, 0.0, 0.0], "RPBE": [0.0, 0.0, 0.0], "range": [0.0, 0.0, 0.0], "range_without_RPBE": [0.0, 0.0, 0.0]}}}, "in_rev-vdW-DF2": {"apart": {"SiHCl3*": "Cl to 1 Ti (×2); Si to 3 Ti; H to 1 Ti", "SiCl3*": "Cl to 1 Ti (×3); Si to 3 Ti", "H*": "H to 3 Ti"}, "along_the_path": {"before": {"eV_against_the_top_on_the_structures_mesh": -0.28, "parting_Si2–H3_Å": 1.63, "bonded": "Cl to 1 Ti (×2); Si to 3 Ti; H to 1 Ti"}, "top": {"eV_against_the_top_on_the_structures_mesh": 0.0, "parting_Si2–H3_Å": 2.09, "bonded": "Cl to 1 Ti (×2); Si to 3 Ti; H to 1 Si and 1 Ti"}, "after": {"eV_against_the_top_on_the_structures_mesh": -0.26, "parting_Si2–H3_Å": 2.11, "bonded": "Cl to 1 Ti (×3); Si to 3 Ti; H to 1 Si and 2 Ti"}}, "at_the_top": {"bonds_to_the_slab_Å": {"Cl1–Ti(s)": [2.55], "Si2–Ti(s)": [2.58, 2.67, 2.88], "H3–Si(s)": [1.71], "H3–Ti(s)": [1.88], "Cl4–Ti(s)": [2.57]}, "own_bonds_Å": {"Cl1–Si2": 2.19, "Si2–Cl4": 2.19, "Si2–Cl5": 2.09}, "bader_charge_e": -1.35, "bader_charges_e": {"Cl1": -0.71, "Si2": 1.34, "H3": -0.55, "Cl4": -0.71, "Cl5": -0.71}, "work_function_eV": {"clean": 4.54, "with_it": 4.74}, "d_band_centre_of_the_bonded_atoms_when_clean_eV": 0.95, "moment_of_the_cell_μB": {"clean": 2.07, "with_it": 1.41}, "largest_move_of_a_slab_atom_Å": 0.19, "wavenumbers_cm-1": "64i 60 73 81 142 149 174 178 236 361 373 416 485 893 1264", "structure_Å": "Cl1 0.00 0.00 2.46; Si2 -1.59 -1.38 1.85; H3 -3.09 -2.59 1.06; Cl4 -3.35 -0.22 2.49; Cl5 -1.43 -2.79 3.38; Ti(s) -0.11 -0.27 -0.07; Ti(s) -1.74 -2.96 -0.19; Ti(s) -3.37 -0.20 -0.08; Si(s) -4.30 -2.72 -0.14"}}, "doubts": ["Some of these results are doubtful; see the notes after them."], "notes_on_the_results": {"doubts": ["SiHCl3* has no spin in r²SCAN+rVV10, which would make the slab a stronger magnet. Its energy includes rev-vdW-DF2's change with spin less the clean slab's, of -0.01 eV.", "SiHCl3* had the program's warning on its electronic state: unconfirmed state.", "SiCl3* has no spin in r²SCAN+rVV10, which would make the slab a stronger magnet. Its energy includes rev-vdW-DF2's change with spin less the clean slab's, of -0.01 eV.", "SiCl3* had the program's warning on its electronic state: unconfirmed state.", "H* has no spin in r²SCAN+rVV10, which would make the slab a stronger magnet. Its energy includes rev-vdW-DF2's change with spin less the clean slab's, of -0.03 eV.", "H* had the program's warning on its electronic state: changed order, unconfirmed state.", "The top has no spin in r²SCAN+rVV10, which would make the slab a stronger magnet. Its energy includes rev-vdW-DF2's change with spin less the clean slab's, of -0.02 eV.", "The top had the program's warning on its electronic state: unconfirmed state.", "On PET-MAD the molecule broke as it landed in 16 of 112 tries, so it probably also has a faster way to split than this one."]}, "run_times": ["a search for a fragment's poses with the learned potential PET-MAD (95 atoms): 783 s on 16 vCPUs (AMD EPYC).", "a search for a step's saddles with the learned potential PET-MAD (95 atoms): 560 s on 16 vCPUs (AMD EPYC).", "rev-vdW-DF2 search for a saddle and its ends in our DFT code, with the learned potential PET-MAD choosing the steps (95 atoms): 6,287 s on 16 vCPUs (Intel Xeon).", "rev-vdW-DF2 relaxation of a slab in our DFT code (90 atoms): 360 s on 16 vCPUs (AMD EPYC).", "rev-vdW-DF2 single point on a slab in our DFT code, with a search for lower electronic states, 5 runs (90 to 95 atoms): 38 to 9,352 s each on 16 vCPUs (AMD EPYC, Intel Xeon).", "r²SCAN+rVV10 single point on a slab in our DFT code, with a search for lower electronic states, 2 runs (90 to 95 atoms): 334 to 655 s each on 16 vCPUs (Intel Xeon).", "optB88-vdW single point on a slab in our DFT code, with a search for lower electronic states, 2 runs (90 to 95 atoms): 889 to 1,490 s each on 16 vCPUs (AMD EPYC).", "RPBE single point on a slab in our DFT code, with a search for lower electronic states, 2 runs (90 to 95 atoms): 922 to 1,175 s each on 16 vCPUs (AMD EPYC).", "searches for saddles and their ends with a learned potential, and not DFT (95 atoms): 18 s on one shared H100.", "rev-vdW-DF2 force constants of an adsorbate by finite differences in our DFT code (95 atoms): 1,332 s on 16 vCPUs (AMD EPYC)."]}